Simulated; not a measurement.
{"formula": "AgScS2", "space_group": "R3m", "property": "electric field gradients and quadrupole couplings", "method": {"name": "r²SCAN", "program": "dft", "known_error": "In our tests on 74 crystals, 83 quadrupole couplings of various elements lay typically 10% from the measured ones, and within 25% four times in five, though small ones can be far off."}, "notes": ["The gradients are for atoms at rest. Vzz is the tensor's principal value of largest size. A coupling is the size of eQVzz/h, for the isotope's tabulated quadrupole moment Q (Stone, IAEA, INDC(NDS)-0833, 2021). A site's number counts its element's sites in the structure's order.", "The remaining notes are on the crystal's structure and ground state.", "r²SCAN puts Cu's and Ag's filled d levels too high, so such a compound's gap is typically 0.6 to 1.1 eV too narrow, and can close."], "structure": {"cell": {"a": 3.743, "c": 20.631}, "sites": [["Ag", "3a", 0, 0, 0], ["Sc", "3a", 0, 0, 0.1506], ["S", "3a", 0, 0, 0.4106], ["S", "3a", 0, 0, 0.8825]], "relaxed_in": "r²SCAN", "starting_structure": "a calculated one from the Materials Project"}, "values": {"sites": {"Ag": {"Vzz_1e21_V_per_m2": -8.84, "asymmetry": 0.0}, "Sc": {"Vzz_1e21_V_per_m2": 0.1, "asymmetry": 0.0, "Vzz_axis": "along c", "isotope": "45Sc", "quadrupole_coupling_size_MHz": 0.531, "highest_NQR_line_MHz": 0.114}, "S1": {"Vzz_1e21_V_per_m2": 1.2, "asymmetry": 0.0, "isotope": "33S", "quadrupole_coupling_size_MHz": 2.02, "highest_NQR_line_MHz": 1.01}, "S2": {"Vzz_1e21_V_per_m2": 4.65, "asymmetry": 0.0, "isotope": "33S", "quadrupole_coupling_size_MHz": 7.8, "highest_NQR_line_MHz": 3.9}}}, "ground_state": {"method": "r²SCAN", "program": "dft", "energy_above_hull_meV_per_atom": 0, "magnetic_order": "none"}, "run_times": {"this_property": ["r²SCAN single point with electric field gradients (4 atoms, 500 k-points): 6 s on 4 vCPUs (AMD EPYC)."]}}